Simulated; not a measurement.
{"material": "amorphous Al₅₁B₃₂Zr₁₇ oxide", "family": "silicate glasses and oxynitrides", "design": {"base": "Al", "second": "Zr", "second_percent": 17, "third": "B", "third_percent": 32, "fourth": null, "fourth_percent": 0, "nitrogen": 0}, "nominal_atomic_percent": {"Al": 19.73, "B": 12.38, "O": 61.32, "Zr": 6.58}, "method": "The learned potential PET-MAD-S 1.6 cooled 6 melts of about 100 atoms (starting temperature 3300 to 3700 K) at 91 to 100 K/ps, with its pressure corrected to DFT's, to 45% of their starting temperature, and then to 300 K in a few ps. r²SCAN+rVV10 then relaxed each glass's atoms and volume at 0 K. Springs kept the hot anions from pairing. So fast a quench leaves more disorder than a real glass has, and the composition may really crystallise or unmix. VASP then calculated the cells in r²SCAN+rVV10 at one k-point, without spin. A cell counts as relaxed if no force is over 0.15 eV/Å. A learned potential proposes how the ions follow a strain or a field, and directions in which it slides are pinned. That can leave one cell's modulus a fifth too high. The moduli are Voigt's averages, an upper bound. Neighbours are counted within 1.32 times the cation's usual distance to its three nearest anions, and their means are over the cations. The mean bond length averages each kind of bond's median. The formation energy is from the elements' crystals and molecules, whose runs had their own cutoff and k-meshes, with no correction. The electrons' responses are plain r²SCAN's. The spectrum is of independent electrons on a finer mesh, with the empty bands raised by HSE06's shift. Tauc's line is fitted where α is 30,000 to 200,000 per cm, and no gap is given where it ends well below the cells' lowest transitions. The index is at 633 nm, from ε∞ in a finite field, with that spectrum's dispersion.", "check_against_measurements": {"summary": "Against measurements on dense films and bulk glasses of oxides and oxynitrides, this method's mean error, and its root-mean-square error in a change, were: density 1% low and 5% (45 cases); Young's modulus 18% low and 21% (29 cases); index 1% high and 3% (34 cases); dielectric constant κ 3% low and 37% (76 cases); Tauc gap 13% low and 23% (31 cases, and 1 with no value). Over amorphous materials of all sorts, they were 1% high and 2% for 50 bond lengths, and 1% high and 13% for 53 coordination numbers. No formation energy or thermal conductivity was compared.", "properties": {"density": {"bar": "met", "least_change_taken_as_resolved": "12%"}, "Young's modulus": {"bar": "missed, with an error in a change of 21% (23% among films), against a bar of 11% and 64% for predicting no change", "least_change_taken_as_resolved": "26%"}, "refractive index": {"bar": "missed, with an error in a change of 4.1% among films, against a bar of 3.5% and 19% for predicting no change", "least_change_taken_as_resolved": "7%"}, "dielectric constant κ": {"bar": "missed, with an error in a change of 37% (45% among films), against a bar of 15% and 90% for predicting no change", "least_change_taken_as_resolved": "45%"}, "Tauc gap": {"bar": "missed, with an error in a change of 23%, against a bar of 9% and 39% for predicting no change", "least_change_taken_as_resolved": "26%"}, "mean bond length": {"bar": "missed, with an error in a change of 2.7% among films, against a bar of 2% and 22% for predicting no change", "least_change_taken_as_resolved": "4%"}, "mean coordination number": {"bar": "missed, with an error in a change of 13% (15% among films), against a bar of 10% and 69% for predicting no change", "least_change_taken_as_resolved": "17%"}}}, "density_g_per_cm3": {"mean": 3.358, "standard_error": 0.048, "cells": 6}, "youngs_modulus_gpa": {"mean": 126.307, "standard_error": 7.851, "cells": 6}, "refractive_index": {"mean": 1.733, "standard_error": 0.008, "cells": 4}, "static_dielectric_constant": {"mean": 8.73, "standard_error": 0.189, "cells": 4}, "tauc_gap_ev": {"mean": 5.642, "standard_error": 0.087, "cells": 4}, "mean_coordination": {"mean": 4.524, "standard_error": 0.044, "cells": 6}, "mean_bond_length_angstrom": {"mean": 1.807, "standard_error": 0.003, "cells": 6}, "formation_energy_ev_per_atom": {"mean": -3.071, "standard_error": 0.007, "cells": 6}, "reuss_lower_bound_on_youngs_modulus_gpa": 117.645, "neighbours": {"Al": {"O": {"number": 4.636, "median_distance_angstrom": 1.812}}, "B": {"O": {"number": 3.189, "median_distance_angstrom": 1.384}}, "O": {"Al": {"number": 1.495, "median_distance_angstrom": 1.812}, "B": {"number": 0.645, "median_distance_angstrom": 1.384}, "Zr": {"number": 0.716, "median_distance_angstrom": 2.175}}, "Zr": {"O": {"number": 6.718, "median_distance_angstrom": 2.175}}}, "spectrum": {"note": "Near and below the gap it includes the defect states that so fast a quench leaves.", "photon_energy_ev": [4.6, 5.1, 5.6, 6.1, 6.6, 7.1, 7.6, 8.1, 8.6], "epsilon_2": [0.0, 0.001, 0.011, 0.133, 0.492, 0.975, 1.459, 1.767, 1.945]}, "notes_on_the_results": {"remarks": ["HSE06's highest filled and lowest empty levels at Γ, which may be a defect's, lie 5.74, 5.15, 5.68, 5.55 eV apart in the cells. It puts the six levels on each side of the gap 1.25 eV further apart, on average, than r²SCAN does.", "Tauc's line is fitted to the cells' mean r²SCAN spectrum of independent electrons, raised by that much, where α is 30,000 to 200,000 cm⁻¹. α first reaches 10,000 cm⁻¹ at 5.85 eV and 100,000 cm⁻¹ at 6.80 eV.", "The cells' own indices are 1.729, 1.750, 1.738, 1.714, and those cells' mean density is 3.335 g/cm³."]}, "run_times": ["melt and quench on the learned potential PET-MAD-S 1.6 (with VASP's single points, to correct its pressure), 6 runs (98 to 101 atoms): 5,111 to 5,796 s each on 4 vCPUs (AMD EPYC).", "r²SCAN+rVV10 relaxation in VASP, 6 runs (98 to 101 atoms): 185 to 480 s each on 16 vCPUs (AMD EPYC, Intel Xeon).", "r²SCAN response to a field in VASP, 4 runs (98 to 101 atoms): 895 to 1,397 s each on 16 vCPUs (AMD EPYC).", "r²SCAN+rVV10 force constants in VASP, 4 runs (98 to 101 atoms): 408 to 605 s each on 16 vCPUs (AMD EPYC).", "r²SCAN+rVV10 elastic constants in VASP, 6 runs (98 to 101 atoms): 699 to 1,304 s each on 16 vCPUs (AMD EPYC).", "HSE06 levels in VASP, 4 runs (98 to 101 atoms): 100 to 152 s each on 16 vCPUs (AMD EPYC, Intel Xeon).", "r²SCAN optical spectrum in VASP, 4 runs (98 to 101 atoms): 327 to 474 s each on 16 vCPUs (AMD EPYC, Intel Xeon)."]}